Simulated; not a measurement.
{"formula": "Y2ScGe2", "space_group": "P4/mbm", "property": "plasma frequency and Fermi velocity", "method": {"name": "r²SCAN", "program": "The DFT code and BoltzTraP2 26.3.1", "known_error": "In our tests on 28 metals, its plasma frequencies missed the measured ones by 13% in the median and were mostly too high, most of all in the magnets Fe and FeSn, at 1.7 and 2.6 times the measured."}, "notes": ["BoltzTraP2 interpolated the bands from 240 irreducible k-points. The sums over the Fermi surface are at 300 K, without spin–orbit coupling. The plasma frequency is Drude's, unscreened. All electrons are taken to have one mean free path λ, which isn't calculated. Correlations that make electrons heavier are left out.", "These are the figures of the magnetic order that is given, and can change much with that order."], "caution": "The crystal's structure or ground state is in some doubt; see the notes after the results.", "structure": {"cell": {"a": 7.336, "c": 4.261}, "sites": [["Y", "4g", 0.1737, 0.6737, 0], ["Sc", "2b", 0, 0, 0.5], ["Ge", "4h", 0.3724, 0.8724, 0.5]], "relaxed_in": "r²SCAN", "starting_structure": "a calculated one from the Alexandria database"}, "values": {"plasma_frequency_eV": 2.5, "rms_fermi_velocity_1e5_m_per_s": 2.96, "resistivity_times_mean_free_path_1e-16_ohm_m2": 25.8, "lowest_plasma_frequency_eV": 1.78, "highest_plasma_frequency_eV": 2.8, "resistivity_times_mean_free_path_along_best_axis_1e-16_ohm_m2": 21.2, "resistivity_times_mean_free_path_along_worst_axis_1e-16_ohm_m2": 45.4, "spin_polarisation_of_current_percent": 22}, "ground_state": {"method": "r²SCAN", "program": "dft", "energy_above_hull_meV_per_atom": 36, "magnetic_order": "ferromagnetic"}, "notes_on_the_results": {"notes": ["The plasma frequency is 2.80 eV in the ab plane and 1.78 along c, with a root mean square of 2.50.", "The resistivity times λ is 21.2 × 10⁻¹⁶ Ω m² in the ab plane and 45.4 along c, with a harmonic mean of 25.8.", "The mean plasma frequency is 1.96 eV for the majority spin and 1.56 eV for the minority spin, which add in squares. In these sums the two spins have 0.31 and 0.32 states per eV and atom, with root-mean-square velocities of 3.31 and 2.59 × 10⁵ m/s. With one relaxation time, the current's spin polarisation is 22%, in favour of the majority spin.", "The remaining notes are on the crystal's structure and ground state.", "DFT often gives a metal weak moments that the real one lacks, so this one's may not be real."]}, "run_times": {"this_property": ["r²SCAN single point with band energies, 5 runs (10 atoms, 384 k-points, spin-polarised): from 17 s (bands at 48 k-points) to 36 s (bands at 320 k-points) on 16 vCPUs (AMD EPYC), summing to 2.2 min.", "BoltzTraP2, band interpolation and Boltzmann transport, 3 runs (10 atoms, 14 bands): from 4 s (48 irreducible k-points) to 5 s (240 irreducible k-points) on 4 vCPUs (AMD EPYC), summing to 13 s.", "Together these used 36 vCPU-minutes."]}}